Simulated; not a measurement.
{"material": "amorphous Zr₃₀Cu₂₀Ni₂₀Nb₁₅Ti₁₅", "nominal_atomic_percent": {"Cu": 20.0, "Nb": 15.0, "Ni": 20.0, "Ti": 15.0, "Zr": 30.0}, "how_its_cells_were_made": "The learned potential PET-MAD-S 1.6 cooled 6 melts of about 100 atoms (starting temperature 1700 to 2100 K) at 13 to 17 K/ps, with its pressure corrected to DFT's, to 45% of their starting temperature, and then to 300 K in a few ps. VASP, in r²SCAN at one k-point, without spin, then relaxed each glass's atoms and volume at 0 K. So fast a quench leaves more disorder than a real glass has, and the composition may really crystallise or unmix.", "cell": "Number 1 of 6. One cell's values scatter about the glass's.", "atoms_in_the_cell": {"Cu": 19, "Nb": 15, "Ni": 20, "Ti": 15, "Zr": 30}, "structure": {"method": "A learned potential's quench, relaxed in r²SCAN by VASP.", "cubic_cell_side_angstrom": 11.823, "positions_angstrom": {"Cu": [[0.1, 6.3, 8.63], [1.2, 10.86, 0.43], [2.0, 5.15, 9.88], [11.81, 10.74, 10.01], [4.59, 8.33, 9.74], [2.28, 5.39, 7.32], [2.26, 9.62, 10.39], [2.69, 0.96, 0.35], [1.02, 5.94, 4.06], [11.68, 1.12, 8.93], [6.62, 2.34, 3.52], [4.68, 4.33, 10.89], [8.83, 1.72, 4.44], [7.82, 4.43, 3.09], [5.17, 0.34, 3.69], [7.06, 4.94, 10.34], [9.78, 11.6, 5.34], [1.5, 8.35, 3.46], [9.6, 0.29, 9.91]], "Nb": [[7.66, 3.62, 5.77], [1.08, 1.22, 2.43], [11.5, 4.75, 11.72], [2.44, 0.75, 4.75], [5.12, 5.0, 6.58], [6.52, 9.91, 8.72], [9.51, 7.88, 0.91], [8.74, 4.71, 7.92], [11.53, 3.86, 9.11], [7.5, 9.84, 0.54], [0.44, 3.84, 2.55], [5.16, 0.52, 8.68], [4.03, 7.91, 7.09], [5.69, 7.64, 4.98], [10.3, 10.85, 7.85]], "Ni": [[3.33, 9.16, 4.81], [11.7, 9.03, 1.83], [7.33, 11.66, 4.65], [2.75, 4.97, 2.65], [11.81, 8.85, 8.42], [8.62, 5.12, 0.52], [11.03, 9.53, 5.96], [1.66, 2.63, 10.23], [0.11, 0.25, 6.42], [3.82, 10.26, 8.53], [3.25, 6.36, 5.02], [4.7, 5.02, 1.3], [10.3, 0.45, 2.7], [8.2, 8.02, 3.42], [2.19, 8.7, 0.98], [5.34, 0.53, 1.16], [4.98, 8.51, 0.73], [9.85, 3.96, 4.32], [3.1, 0.67, 7.21], [8.93, 1.03, 0.34]], "Ti": [[9.49, 6.05, 10.27], [2.25, 7.68, 8.83], [0.8, 6.65, 1.67], [2.3, 0.33, 9.64], [7.49, 0.39, 2.14], [8.23, 6.21, 5.18], [4.62, 1.88, 10.93], [10.04, 2.29, 7.23], [2.36, 3.83, 0.43], [7.17, 0.37, 10.63], [11.49, 1.94, 4.67], [9.15, 10.17, 3.16], [10.03, 5.63, 2.4], [4.58, 5.81, 9.01], [1.08, 2.3, 7.11]], "Zr": [[10.32, 10.72, 0.49], [4.67, 10.64, 11.23], [5.11, 2.08, 5.85], [6.41, 3.08, 8.64], [3.16, 10.78, 2.42], [3.91, 2.33, 2.47], [1.15, 7.64, 6.1], [9.06, 2.95, 10.42], [9.62, 2.82, 1.95], [6.66, 3.32, 0.81], [6.73, 7.4, 10.94], [3.27, 6.75, 11.57], [11.69, 1.62, 11.62], [1.77, 10.28, 7.09], [0.08, 8.03, 10.93], [6.89, 7.1, 7.83], [11.29, 4.81, 6.1], [0.31, 10.67, 3.95], [9.94, 7.45, 7.43], [8.04, 9.4, 5.94], [9.05, 9.16, 9.93], [6.81, 6.61, 1.92], [3.8, 7.41, 2.72], [7.71, 0.55, 7.29], [2.47, 3.7, 4.98], [5.25, 4.8, 3.91], [3.41, 3.14, 8.45], [6.09, 9.67, 3.04], [10.65, 7.67, 4.21], [5.06, 10.67, 6.03]]}}, "density": {"method": "The volume that VASP's r²SCAN gave after the learned potential's quench.", "known_error": "Against 31 measured amorphous metals it was 3% high on average, and its root-mean-square error in a change was 9%.", "g_per_cm3": 7.26}, "resistivity": {"method": "Calculated by the Kubo–Greenwood formula, in r²SCAN without spin, by our plane-wave PAW DFT code, at 500 eV on a shifted 3×3×3 mesh. The formula's delta function is broadened to a half-width of 0.1 eV at 1/e of its height. The conductivity is averaged over the axes. The structure is VASP's relaxed one, with no thermal motion, so the temperature enters only by the Fermi function. Spin–orbit coupling, localisation beyond the cell, and a real sample's impurities, voids and surfaces are left out.", "known_error": "It narrowly missed our bar on 93 measured amorphous metals with under 40% of Mn, Fe and Co. It was about 10% low on average, and the root-mean-square error of the logarithm was 26% (32% among films), against 53% for one constant. By a split made afterwards, the 71 that are based on transition metals give 21% against 28%, with 83% of clearly different pairs in the right order, where our bar is 85%. All ten that measure over 300 µΩ cm came out at 0.4 to 0.7 of that. Only one of the 93 held nitrogen, and none was a boride or phosphide of an early transition metal.", "at_300_k_microohm_cm": 159.0, "at_other_broadenings_microohm_cm": {"0.05 eV": 167.0, "0.2 eV": 159.0, "0.4 eV": 154.0}, "notes_on_the_results": {"cautions": ["Among the checked alloys that were calculated at 100 to 200 µΩ cm, one constant did as well as this method (22%), so a small difference from another such alloy may not be real."]}}, "density_of_states": {"method": "Our sums over the same levels, in r²SCAN without spin, by our plane-wave PAW DFT code, each broadened by exp(−x²/s²) with s = 0.15 eV, and counting both spins.", "known_error": "It wasn't checked against measurements. A measured Sommerfeld coefficient is larger than the bare one, by the electrons' coupling to vibrations and spins.", "at_the_fermi_level_per_ev_and_atom": 0.92}, "run_times": ["r²SCAN ground state and Kubo–Greenwood sums in our DFT code (99 atoms): 373 s on 16 vCPUs (AMD EPYC)."]}